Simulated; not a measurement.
{"formula": "Nb2Ni3Rh3", "space_group": "Pmmm", "property": "orbital make-up of the electronic states", "method": {"name": "r²SCAN, with Löwdin's projections of the states", "program": "our DFT code", "known_error": "In our tests on 61 crystals, our DFT code and VASP agreed within 0.05 eV on a centre and 1 point on a share nine times in ten, but another choice of orbitals often changes a share by 10 to 60% of itself, and typically moves a centre by 0.1 eV, or by 0.3 for an early metal's d and 0.7 for a metal's p."}, "notes": ["Our DFT code projects the states on free atoms' orbitals, made orthogonal by Löwdin's method, and our own script averages over energy, so counts and shares are approximate.", "A shell's centre is the mean energy of the middle 80% of its filled states, over all its element's atoms, and its marks are the means around their 10% and 90% points. Its count includes its share of the bonds, so a formally empty shell has one too.", "Energies are from the Fermi level, and states are counted down to −12 eV, or −17 for Nb 4d. A shell may have gaps between its marks, so its centre is a mean and needn't be a level. Weight in a distant band can pull a mark far out, and the centre too.", "Densities of states are of both spins, and are converged to about 5%, except beside narrow peaks and in dips. Those at the Fermi level are averaged over about 0.1 eV, so beside a steep edge they take in its tail.", "The rest of the states lies in shells that aren't named, such as most elements' outer s, or in no orbital, as between the atoms. Most metals' empty p shells aren't projected on, so their neighbours' counts and shares take in part of that weight."], "values": {"filled_shells": {"Nb 4d": {"electrons_per_atom": 4.1, "centre_eV": -3.44, "lower_mark_eV": -5.4, "upper_mark_eV": -1.1}, "Ni 3d": {"electrons_per_atom": 8.8, "centre_eV": -1.96, "lower_mark_eV": -3.8, "upper_mark_eV": -0.7}, "Rh 4d": {"electrons_per_atom": 8.3, "centre_eV": -3.19, "lower_mark_eV": -5.2, "upper_mark_eV": -0.9}}, "states_at_the_fermi_level_per_eV_per_atom": 0.5, "mean_states_per_eV_per_atom_in_ranges_from_the_fermi_level": {"−1.5 to 0 eV": 1.3, "−0.3 to 0 eV": 1.0, "0 to 0.3 eV": 0.28, "0 to 1.5 eV": 0.77}, "shares_at_the_fermi_level_percent": {"Ni 3d": 49, "Rh 4d": 37, "Nb 4d": 8, "the rest": 6}, "states_at_the_fermi_level_per_eV_per_atom_of_its_element": {"Nb 4d": 0.16, "Ni 3d": 0.66, "Rh 4d": 0.5}}, "structure": {"cell": {"a": 3.794, "b": 3.802, "c": 7.39}, "sites": [["Nb", "2q", 0, 0, 0.2475], ["Ni", "1e", 0, 0.5, 0], ["Ni", "2t", 0.5, 0.5, 0.2466], ["Rh", "1b", 0.5, 0, 0], ["Rh", "1d", 0.5, 0, 0.5], ["Rh", "1g", 0, 0.5, 0.5]], "relaxed_in": "r²SCAN", "starting_structure": "a calculated one from the Alexandria database"}, "ground_state": {"method": "r²SCAN", "program": "our DFT code", "energy_above_hull_meV_per_atom": 9, "magnetic_order": "none"}, "notes_on_the_results": {"notes": ["Within 1.5 eV of the Fermi level the density of states, per eV and atom and averaged over about 0.1 eV, is highest (2.20) at the lower end of that range. Within 1.5 eV of the Fermi level it is lowest (0.14) at +0.40 eV."]}, "run_times": {"this_property": ["Our DFT code, r²SCAN single point with density of states (8 atoms, 405 k-points, 2,601-point k-mesh for the density of states): 20 s on 16 vCPUs (AMD EPYC)."]}}